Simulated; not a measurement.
{"formula": "Cs2Se3", "space_group": "Cmc2_1", "property": "electric field gradients and quadrupole couplings", "method": {"name": "r²SCAN+rVV10", "program": "dft", "known_error": "In our tests on 74 crystals, 83 quadrupole couplings of various elements lay typically 10% from the measured ones, and within 25% four times in five, though small ones can be far off."}, "notes": ["The gradients are for atoms at rest. Vzz is the tensor's principal value of largest size. A coupling is the size of eQVzz/h, for the isotope's tabulated quadrupole moment Q (Stone, IAEA, INDC(NDS)-0833, 2021). A site's number counts its element's sites in the structure's order."], "caution": "Some of these results are doubtful; see the notes after them.", "values": {"sites": {"Cs1": {"Vzz_1e21_V_per_m2": 1.68, "asymmetry": 0.85, "Vzz_axis": "towards a neighbouring Se", "isotope": "133Cs", "quadrupole_coupling_size_MHz": 0.139, "highest_NQR_line_MHz": 0.027}, "Cs2": {"Vzz_1e21_V_per_m2": -5.15, "asymmetry": 0.44, "Vzz_axis": "towards a neighbouring Se", "isotope": "133Cs", "quadrupole_coupling_size_MHz": 0.427, "highest_NQR_line_MHz": 0.09}, "Se1": {"Vzz_1e21_V_per_m2": -61.2, "asymmetry": 0.33}, "Se2": {"Vzz_1e21_V_per_m2": 59.5, "asymmetry": 0.05}}}, "structure": {"cell": {"a": 7.907, "b": 11.497, "c": 8.147}, "sites": [["Cs", "4a", 0, 0.076, 0], ["Cs", "4a", 0, 0.4052, 0.2213], ["Se", "4a", 0, 0.2877, 0.6777], ["Se", "8b", 0.2375, 0.3328, 0.8463]], "relaxed_in": "r²SCAN+rVV10", "starting_structure": "a measured one from the Crystallography Open Database"}, "ground_state": {"method": "r²SCAN+rVV10", "program": "dft", "energy_above_hull_meV_per_atom": 0, "magnetic_order": "none"}, "notes_on_the_results": {"notes": ["Where the asymmetry is near 1, Vzz's sign and axis say little.", "The remaining notes are on the crystal's structure and ground state.", "At its size, the gap in r²SCAN+rVV10 is typically 20 to 40% too narrow, by our tests, and can be under half the real one."]}, "run_times": {"this_property": ["r²SCAN+rVV10 single point with electric field gradients (10 atoms, 128 k-points): 43 s on 4 vCPUs (AMD EPYC)."]}}